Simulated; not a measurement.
{"material": "Al0.67Sc0.33N with Ge on 18.8% of the cation sites and compensating vacancies on 6.25% of the cation sites, stress-free", "series": ["Wurtzites with 9 Ge on cation sites and 3 cation vacancies, in a cell of 48 formula units, stress-free: the host changes", "Al0.67Sc0.33N with 9 X on cation sites and 3 cation vacancies, in a cell of 48 formula units, stress-free: the element X changes", "Al0.67Sc0.33N with 3n Ge on cation sites and n cation vacancies, in a cell of 48 formula units, stress-free: the number n changes"], "method": "Plane-wave PAW DFT in our DFT code, with static nuclei, in a neutral periodic cell of 48 formula units, Al20Sc16Ge9N48. Structures were searched with the learned potential PET-MAD, which also proposed the steps, and relaxed on r²SCAN+rVV10's forces at the k-point (¼, ¼, ¼). Values in r²SCAN, PBEsol and LDA are each relaxed again in that functional, on its own lattice, and HSE06's are single points on the r²SCAN+rVV10 structures. Energies, gaps and charges are taken on four k-points that include Γ, after a search for lower electronic states, which also tries spin in the main method, and in the others if the gap is narrow. A gap is between the last filled and the first empty level there, a defect's included. The smooth cutoff is centred at 570 eV, or 510 eV in HSE06. The cell's size and c/a are free, and it keeps its hexagonal shape. The cations are in one fixed quasi-random arrangement. Coordinations are Hoppe's effective ones, with their weighted bond lengths. The dopants' and vacancies' sites aren't searched again in the reversed state, so it can differ in energy. Uniform reversal is a climbing elastic band on which the columns of atoms along c are held in step. The atoms are otherwise free. A barrier is its top over the starting state. That top wasn't tested for a second unstable direction, so a lower way may lie beside it. The polarisation is half the charge that a reversal moves along c, by Berry phases. Those phases, and the images' and the reversed state's energies, are at (¼, ¼, ¼). The steepest slope is the field along c at which the band's own path would run downhill throughout. Nothing is relaxed in a field, so it only estimates the intrinsic coercive field. Real films switch by nuclei and moving walls, at lower fields. The free path holds no atoms, and its barrier depends on the cell's size. It was searched with PET-MAD, on which its way between the saddles rests. The other methods have only the saddle that is highest in the main one.", "known_errors": ["The checks against measurements give mean differences, for r²SCAN+rVV10 unless another method is named. Our marks were set beforehand. A value's is in brackets, and changes between compositions or stresses have to be within 50% of their size, with 80% going the right way.", "The polarisation, against the remanent one of AlScN, AlBN, AlYN, AlGdN, GaScN and ZnMgO films: 7% off on 15 values (mark 10%); the changes are 37% off; 6 of 6 go the right way. This met our marks.", "The steepest slope of a uniform reversal's energy against its polarisation, in stress-free cells, against alloy films' coercive fields: 4.0 times as large on 9 values (mark 50%). This missed our marks. In clamped AlScN it's 6 times. Films switch by nuclei and moving walls.", "That slope's relative changes, against those of coercive fields: the changes are 39% off; 12 of 14 go the right way. This met our marks.", "Barriers have no measured values. Other dopants weren't checked, nor the effects of vacancies.", "VASP's r²SCAN+rVV10 differs by 1% on 6 barriers (of 228 meV per formula unit on average).", "In undoped crystals, on 24 barriers (of 409 meV per formula unit on average), the differences from the RPA are 3% for r²SCAN+rVV10, 4% for r²SCAN, 8% for PBEsol, 4% for LDA and 2% for HSE06.", "The free path is searched twice, the second time harder, and the lower sound one is kept. ", "Our DFT code warns that the Berry phases' mesh is coarse, but 2×2×4 k-points changed 7 polarisations by 0.2% at most.", "Another quasi-random arrangement of the dopants changed 12 uniform barriers by 4% on average, and 19 meV per formula unit at most."], "starting_state": {"r²SCAN+rVV10": {"a_A": 3.296, "c_A": 4.933, "c_over_a": 1.497, "mean_u": 0.4061, "least_and_most_buckling_of_a_column_A": [0.0, 0.62], "volume_per_cation_site_A3": 23.21, "by_element": {"Al": {"coordination": 3.9, "bond_A": 1.902, "bader_charge_e": 2.49}, "Sc": {"coordination": 4.1, "bond_A": 2.089, "bader_charge_e": 1.89}, "Ge": {"coordination": 3.9, "bond_A": 1.873, "bader_charge_e": 2.06}, "N": {"coordination": 3.4, "bond_A": 1.935, "bader_charge_e": -2.05}}}, "gap_eV": {"r²SCAN+rVV10": 2.58, "HSE06": 3.33}}, "uniform_reversal": {"by the layered hexagonal structure": {"motion": "Each buckled layer flattens, and buckles the other way.", "barrier_meV_per_formula_unit": {"r²SCAN+rVV10": 123.0, "r²SCAN": 131.7, "PBEsol": 90.0, "LDA": 85.9, "HSE06": 122.7}, "polarisation_uC_per_cm2": {"r²SCAN+rVV10": 102.8, "r²SCAN": 103.4, "PBEsol": 101.2, "LDA": 101.8}, "steepest_slope_as_a_field_there_and_back_MV_per_cm": {"r²SCAN+rVV10": [15.7, 17.9], "r²SCAN": [16.6, 19.0], "PBEsol": [12.1, 13.9], "LDA": [11.8, 13.4]}, "reversed_state's_energy_meV_per_formula_unit": {"r²SCAN+rVV10": 7.7, "r²SCAN": 5.6, "PBEsol": 7.6, "LDA": 10.1}, "r²SCAN+rVV10": {"anions'_mean_travel_against_the_cations_A": 0.973, "effective_charge_of_an_anion_over_that_travel_e": -3.06, "images": {"charge_switched_uC_per_cm2": [0.0, 6.2, 14.9, 27.7, 47.2, 76.1, 109.4, 142.2, 165.5, 181.7, 192.7, 200.2, 205.5], "energy_meV_per_formula_unit": [0.0, 5.5, 22.9, 52.0, 87.9, 116.0, 122.4, 114.0, 90.7, 60.2, 32.5, 14.2, 7.7], "largest_force_left_eV_per_A": 0.04}}, "top": {"r²SCAN+rVV10": {"a_A": 3.44, "c_A": 4.343, "c_over_a": 1.262, "mean_u": 0.5075, "least_and_most_buckling_of_a_column_A": [-0.07, 0.03], "volume_per_cation_site_A3": 22.26, "by_element": {"Al": {"coordination": 4.3, "bond_A": 1.965, "bader_charge_e": 2.51}, "Sc": {"coordination": 4.6, "bond_A": 2.105, "bader_charge_e": 1.89}, "Ge": {"coordination": 4.3, "bond_A": 1.923, "bader_charge_e": 2.09}, "N": {"coordination": 4.0, "bond_A": 1.993, "bader_charge_e": -2.07}}}, "gap_eV": {"r²SCAN+rVV10": 2.31, "HSE06": 3.12}}}}, "lowest_free_path_found": {"search": "PET-MAD relaxed 10 paths, towards 1 reversed state. The one that was kept, by its r²SCAN+rVV10 top, began as the route by the layered hexagonal structure, taken by single columns. It has 17 high summits in PET-MAD, of which r²SCAN+rVV10 refined 1.", "barrier_meV_per_formula_unit": {"r²SCAN+rVV10": 51.8, "r²SCAN": 50.2, "PBEsol": 48.4, "LDA": 49.9, "HSE06": 48.8}, "r²SCAN+rVV10": {"barrier_eV_per_cell": 2.49, "barrier_over_the_lowest_uniform_one": 0.42, "columns_at_the_top": {"under a fifth of the way": 15, "on their way": 1, "over four fifths of the way": 8}}, "top": {"r²SCAN+rVV10": {"a_A": 3.315, "c_A": 4.915, "c_over_a": 1.483, "mean_u": 0.4751, "least_and_most_buckling_of_a_column_A": [-0.57, 0.62], "volume_per_cation_site_A3": 23.39, "by_element": {"Al": {"coordination": 3.9, "bond_A": 1.899, "bader_charge_e": 2.49}, "Sc": {"coordination": 4.2, "bond_A": 2.098, "bader_charge_e": 1.9}, "Ge": {"coordination": 3.8, "bond_A": 1.866, "bader_charge_e": 2.06}, "N": {"coordination": 3.4, "bond_A": 1.933, "bader_charge_e": -2.06}}}, "gap_eV": {"r²SCAN+rVV10": 2.7, "HSE06": 3.5}}}, "changes": {"from": "AlN with Sc on 33.3% of the cation sites, stress-free", "the barrier to uniform reversal by the layered hexagonal structure, in meV per formula unit": {"r²SCAN+rVV10": 41.2, "r²SCAN": 40.5, "PBEsol": 37.3, "LDA": 39.9, "HSE06": 42.4, "methods_agree_on_the_sign": "yes"}, "the barrier on the lowest free path found, in meV per formula unit": {"r²SCAN+rVV10": -8.2, "r²SCAN": -7.9, "HSE06": -8.1, "methods_agree_on_the_sign": "yes"}, "the polarisation that reverses by the layered hexagonal structure, in μC/cm²": {"r²SCAN+rVV10": -7.7, "r²SCAN": -7.9, "PBEsol": -7.2, "LDA": -6.8, "methods_agree_on_the_sign": "yes"}}, "r²SCAN+rVV10_structure_at_the_top_by_the_layered_hexagonal_structure": {"cell_A": [[10.321, 0.0, 0.0], [0.0, 11.917, 0.0], [0.0, 0.0, 8.686]], "fractional_positions": {"Al": "0.0004 0.0091 0.9691; 0.1562 0.2400 0.9792; 0.9935 0.1603 0.2161; 0.0001 0.0064 0.4757; 0.9913 0.1682 0.7277; 0.1607 0.9226 0.2285; 0.9941 0.4969 0.4785; 0.1669 0.9254 0.7190; 0.3338 0.1673 0.2305; 0.4973 0.4088 0.2357; 0.5047 0.7505 0.9741; 0.5061 0.9158 0.2170; 0.5053 0.7504 0.4757; 0.5086 0.9143 0.7305; 0.8290 0.2476 0.9848; 0.6572 0.1686 0.2481; 0.8361 0.2444 0.4608; 0.8434 0.9219 0.2168; 0.6677 0.4983 0.4656; 0.8394 0.9261 0.7285", "Sc": "0.1717 0.4149 0.1975; 0.9956 0.5061 0.9519; 0.1613 0.7619 0.9657; 0.1608 0.7518 0.4916; 0.3340 0.9992 0.9746; 0.5015 0.2520 0.9846; 0.3371 0.9978 0.4704; 0.3324 0.1723 0.7098; 0.4984 0.4149 0.7206; 0.3363 0.6636 0.2107; 0.3314 0.4948 0.4722; 0.3338 0.6603 0.7386; 0.6757 0.0067 0.9790; 0.8361 0.4142 0.2276; 0.8405 0.7529 0.9556; 0.6727 0.6701 0.2284", "Ge": "0.1519 0.2462 0.4590; 0.1567 0.4044 0.7327; 0.0007 0.6741 0.2308; 0.6777 0.9916 0.4689; 0.6634 0.1676 0.7012; 0.8319 0.4118 0.7150; 0.6628 0.4963 0.9860; 0.8387 0.7513 0.4868; 0.6736 0.6695 0.7211", "N": "0.9972 0.0038 0.2322; 0.1563 0.2337 0.2213; 0.9938 0.1674 0.4782; 0.1441 0.4008 0.4791; 0.9992 0.0079 0.7207; 0.1469 0.2477 0.7260; 0.9888 0.1670 0.9733; 0.1415 0.3953 0.9667; 0.9997 0.5128 0.2348; 0.1565 0.7608 0.2310; 0.9826 0.6604 0.4562; 0.1547 0.9280 0.4741; 0.9923 0.4815 0.7081; 0.1778 0.7704 0.7263; 0.9972 0.6698 0.0034; 0.1535 0.9352 0.9817; 0.3422 0.9949 0.2270; 0.4979 0.2447 0.2287; 0.3028 0.1664 0.4677; 0.5123 0.4316 0.4820; 0.3420 0.9927 0.7243; 0.5140 0.2409 0.7340; 0.3181 0.1704 0.9833; 0.5160 0.4204 0.9848; 0.3413 0.4910 0.2339; 0.5095 0.7611 0.2325; 0.3452 0.6750 0.4831; 0.5246 0.9113 0.4857; 0.3091 0.4821 0.7160; 0.5198 0.7497 0.7256; 0.3423 0.6920 0.9788; 0.5138 0.9072 0.9710; 0.6723 0.9972 0.2354; 0.8319 0.2381 0.2307; 0.6902 0.1478 0.4754; 0.8273 0.4095 0.4802; 0.6743 0.0061 0.7200; 0.8254 0.2501 0.7226; 0.6777 0.1719 0.9829; 0.8207 0.4109 0.9697; 0.6613 0.4954 0.2320; 0.8427 0.7652 0.2386; 0.6759 0.6664 0.4838; 0.8401 0.9164 0.4821; 0.6854 0.5092 0.7266; 0.8172 0.7654 0.7141; 0.6645 0.6572 0.9716; 0.8499 0.9254 0.9718"}}, "run_times": ["one route's r²SCAN+rVV10 relaxations and elastic bands in our DFT code, with starts and steps from PET-MAD (93 atoms): 940 s on 8 vCPUs (AMD EPYC).", "a search for paths with PET-MAD, and its r²SCAN+rVV10 saddles in our DFT code, 2 runs (93 atoms): 3,434 to 4,935 s each on 16 vCPUs (AMD EPYC, Intel Xeon).", "r²SCAN+rVV10 single points in our DFT code, with a search for lower electronic states and Bader charges (93 atoms): 450 s on 16 vCPUs (AMD EPYC).", "the phases, bands and saddle relaxed again in r²SCAN, in our DFT code, with steps from PET-MAD (93 atoms): 629 s on 8 vCPUs (AMD EPYC).", "r²SCAN single points in our DFT code, with a search for lower electronic states (93 atoms): 325 s on 16 vCPUs (Intel Xeon).", "the phases, bands and saddle relaxed again in PBEsol, in our DFT code, with steps from PET-MAD (93 atoms): 559 s on 8 vCPUs (AMD EPYC).", "PBEsol single points in our DFT code, with a search for lower electronic states (93 atoms): 55 s on 16 vCPUs (AMD EPYC).", "the phases, bands and saddle relaxed again in LDA, in our DFT code, with steps from PET-MAD (93 atoms): 430 s on 8 vCPUs (AMD EPYC).", "LDA single points in our DFT code, with a search for lower electronic states (93 atoms): 41 s on 16 vCPUs (AMD EPYC).", "HSE06 single points in our DFT code, with a search for lower electronic states (93 atoms): 41 s on one H200.", "r²SCAN+rVV10 single points in our DFT code, with a search for lower electronic states and Berry phases (93 atoms): 460 s on 16 vCPUs (AMD EPYC).", "r²SCAN single points in our DFT code, with a search for lower electronic states and Berry phases (93 atoms): 226 s on 16 vCPUs (AMD EPYC).", "PBEsol single points in our DFT code, with a search for lower electronic states and Berry phases (93 atoms): 77 s on 16 vCPUs (AMD EPYC).", "LDA single points in our DFT code, with a search for lower electronic states and Berry phases (93 atoms): 57 s on 16 vCPUs (AMD EPYC)."]}